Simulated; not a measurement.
{"formula": "Zn2SiO4", "space_group": "Imma", "property": "Bader charges", "method": {"name": "r²SCAN, with Bader's analysis of the density", "program": "our DFT code", "known_error": "In our tests on over 100 crystals, our DFT code's and VASP's mean charges of an element differed by 0.01 e in the median, and by about 0.3 e at most, in perchlorates, where our DFT code's match a calculation with all the electrons."}, "notes": ["Sites are numbered by element in the order of the structure's list, and are given only where an element's atoms differ by 0.05 e or more.", "A Bader charge is not an oxidation state: in a salt it's usually smaller, and in an alloy it also counts how the atoms share the space.", "Our own script averages the atoms' charges, and gives any maximum of the density on a bond between two like atoms of a non-metal or metalloid to those atoms.", "The remaining notes are on the crystal's structure and ground state.", "A real form can lie above another if it is made at high pressure or temperature. DFT can also misrank two forms, as r²SCAN puts rutile above anatase, and hcp Co above bcc.", "The gap in r²SCAN is typically 20 to 30% too narrow, by our tests."], "caution": "The crystal's structure or ground state is in some doubt; see the notes after the results.", "values": {"mean_charges_e": {"Zn": 1.39, "Si": 3.3, "O": -1.52}, "charges_of_unlike_sites_e": {"O1": -1.66, "O2": -1.31, "O3": -1.54, "O4": -1.53}, "mean_basin_volumes_Å3": {"Zn": 8.4, "Si": 2.9, "O": 12.4}}, "structure": {"cell": {"a": 5.736, "b": 11.498, "c": 8.389}, "sites": [["Zn", "4a", 0, 0, 0], ["Zn", "4e", 0, 0.25, 0.0303], ["Zn", "8g", 0.25, 0.6258, 0.25], ["Si", "8h", 0, 0.1208, 0.3828], ["O", "4e", 0, 0.25, 0.285], ["O", "4e", 0, 0.25, 0.7852], ["O", "8h", 0, 0.012, 0.2571], ["O", "16j", 0.2367, 0.123, 0.4916]], "relaxed_in": "r²SCAN", "starting_structure": "a measured one from the Crystallography Open Database"}, "ground_state": {"method": "r²SCAN", "program": "our DFT code", "energy_above_hull_meV_per_atom": 83, "magnetic_order": "none"}, "notes_on_the_results": {"notes": ["The remaining notes are on the crystal's structure and ground state.", "The crystal lies 83 meV per atom above another structure of this formula, a measured one (COD 9007627) in space group R-3."]}, "run_times": {"this_property": ["Our DFT code, r²SCAN single point with Bader charges (28 atoms, 160 k-points): 10 s on 16 vCPUs (AMD EPYC)."]}}